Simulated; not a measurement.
{"formula": "LaCuSnSe3", "space_group": "Cmcm", "property": "band gap", "method": {"name": "HSE06, without phonons or spin–orbit coupling, but for the values that name the coupling", "program": "dft", "known_error": "In our tests on 80 compounds of Cu or Ag, HSE06 missed the measured gap by 0.35 eV on average, and was usually too narrow."}, "notes": ["HSE06's band edges were sought on its k-mesh, at points where the ground state's bands lie at or near their edges, and where its own levels pointed to a narrower gap. So a place that symmetry doesn't fix is usually taken from those bands, and is only rough.", "The change that spin–orbit coupling makes to the gap is from HSE06 made self-consistent with it.", "Coordinates of k are in the reciprocal axes of the conventional cell."], "structure": {"cell": {"a": 4.105, "b": 13.29, "c": 11.143}, "sites": [["La", "4a", 0, 0, 0], ["Cu", "4c", 0, 0.4698, 0.25], ["Sn", "4c", 0, 0.7618, 0.25], ["Se", "4c", 0, 0.0801, 0.25], ["Se", "8f", 0, 0.3519, 0.0815]], "relaxed_in": "r²SCAN+rVV10", "starting_structure": "a calculated one from the Open Quantum Materials Database"}, "values": {"band_gap_eV": 1.78, "gap_type": "indirect", "valence_top_at": "Γ", "conduction_bottom_at": "zone-boundary point k = (0, 1, 0)", "least_direct_gap_eV": 1.95, "least_direct_gap_at": "near k = (0, 0.67, 0)", "band_gap_with_spin_orbit_eV": 1.76, "least_direct_gap_with_spin_orbit_eV": 1.9}, "ground_state": {"method": "r²SCAN+rVV10", "program": "dft", "energy_above_hull_meV_per_atom": 103, "band_gap_eV": 1.35, "band_gap_with_spin_orbit_eV": 1.33, "magnetic_order": "none"}, "run_times": {"this_property": ["HSE06 single point with band energies, 2 runs (12 atoms): 12 s (12 k-points, bands at 1 k-point) and 71 s (81 k-points, bands at 7 k-points) on 16 vCPUs (Intel Xeon).", "HSE06+SOC single point with band energies (12 atoms, 12 k-points, bands at 1 k-point): 59 s on 32 vCPUs (Intel Xeon).", "Together these used 54 vCPU-minutes."]}}